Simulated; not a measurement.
{"formula": "Na2CuNiF7", "space_group": "Imma", "property": "relaxed structure and formation energy", "method": {"name": "r²SCAN+U (U = 2.4 eV on Ni)", "program": "dft", "known_error": "On oxides and halides with a U in our tests, it missed measured formation enthalpies by 0.03 eV per atom and volumes by 1% on average. Its competing phases and elements may have used any of our builds. Put on one zero, their energies agreed within 0.13 meV per atom in nine of ten, but about one magnetic run in fifty ended in another state."}, "notes": ["A learned potential took the relaxation's first steps, and DFT finished it. No distortion of lower symmetry was looked for, except any that an order of spins or orbitals brings, so the crystal may be unstable against one.", "The hull is built from a list of measured and predicted phases of these elements, in the same method. Most of those were relaxed by a learned potential and then loosely by DFT, which in a few left the potential's cell as it was.", "The energies of the metals with a U, and of O₂, F₂ and Cl₂, each have a shift that is fitted to measured formation enthalpies.", "In our tests on fluorides of Cr and Co, the method favoured the metal's higher valence by about 0.2 eV per metal atom, which bears on the energy above the hull.", "A label such as Na1 counts that element's sites, in the structure's order.", "The formation energy is relative to bcc Na, fcc Cu, Ni's fitted energy and F₂'s fitted energy.", "Our list of phases has no other structure of this formula, so none was compared.", "r²SCAN+U can choose the wrong magnetic order, or give one to a crystal that really has none."], "caution": "Some of these results are doubtful; see the notes after them.", "values": {"formation_energy_eV_per_atom": -2.39, "energy_above_hull_meV_per_atom": 0, "band_gap_eV": 0.81, "gap_is_direct": false, "least_direct_gap_eV": 0.92, "density_g_per_cm3": 3.78, "volume_Å3_per_atom": 12.03, "magnetic_order": "ferrimagnetic", "kind_of_order_is_decided_in_this_method": true, "net_moment_μB_per_formula_unit": 0.0, "dimensions_of_bonding": 3, "is_polar": false, "nearest_neighbours_Å": {"Cu–F": 1.89, "Ni–F": 1.95, "Na–F": 2.2}, "neighbours": {"Na1": "8 F (2 at 2.20, 4 at 2.50 and 2 at 2.73 Å, the nearest two 180° apart) [NaF₈ hexagonal bipyramid]", "Na2": "8 F (4 at 2.40 and 4 at 2.71 Å)", "Cu": "6 F (4 at 1.89 and 2 at 1.91 Å) [CuF₆ octahedron, angles 84 to 96°]", "Ni": "6 F (2 at 1.95 and 4 at 1.96 Å) [NiF₆ octahedron, angles 83 to 97°]", "F1": "2 Ni at 1.95 Å (131° apart) and 2 Na at 2.73 Å", "F2": "1 Cu at 1.91 Å and 3 Na (1 at 2.20 and 2 at 2.40 Å)", "F3": "1 Cu at 1.89 Å, 1 Ni at 1.96 Å (Cu–F–Ni 138°) and 2 Na at 2.50 and 2.71 Å"}, "shortest_distances_of_other_pairs_Å": {"Na–Na": 3.55, "Na–Cu": 3.55, "Ni–Ni": 3.55, "Na–Ni": 3.6, "Cu–Ni": 3.6}, "lowest_mixture_of_other_formulas": [{"formula": "Na3CuF6", "space_group": "P2_1/c", "share_of_atoms": 0.455, "formation_energy_eV_per_atom": -2.545, "structure_is_from": "the Materials Project"}, {"formula": "NaCuNiF6", "space_group": "P-31c", "share_of_atoms": 0.409, "formation_energy_eV_per_atom": -2.224, "structure_is_from": "Alexandria"}, {"formula": "NiF2", "space_group": "P4_2/mnm", "share_of_atoms": 0.136, "formation_energy_eV_per_atom": -2.309, "structure_is_from": "the Materials Project"}], "energy_above_that_mixture_meV_per_atom": -8}, "structure": {"cell": {"a": 7.107, "b": 10.141, "c": 7.346}, "sites": [["Na", "4a", 0, 0, 0], ["Na", "4c", 0.25, 0.25, 0.25], ["Cu", "4b", 0, 0, 0.5], ["Ni", "4d", 0.25, 0.25, 0.75], ["F", "4e", 0, 0.25, 0.8606], ["F", "8h", 0, 0.0911, 0.2722], ["F", "16j", 0.1974, 0.1155, 0.5654]], "relaxed_in": "r²SCAN+U (U = 2.4 eV on Ni)", "before_relaxation": {"source": "a guess, made by putting other elements into another crystal's structure, and relaxing or resizing it with learned potentials", "space_group": "Imma", "cell": {"a": 7.079, "b": 10.071, "c": 7.323}, "sites": [["Na", "4a", 0, 0, 0], ["Na", "4c", 0.25, 0.25, 0.25], ["Cu", "4b", 0, 0, 0.5], ["Ni", "4d", 0.25, 0.25, 0.75], ["F", "4e", 0, 0.25, 0.8542], ["F", "8h", 0, 0.094, 0.2738], ["F", "16j", 0.2046, 0.1167, 0.5656]]}}, "notes_on_the_results": {"notes": ["Through its 8 F, Na1 shares edges with 4 Na, 2 Cu and 4 Ni, and corners with 2 Na and 2 Cu. Through its 8 F, Na2 shares edges with 6 Na, 4 Cu and 2 Ni. Through its 6 F, Cu shares edges with 6 Na, and corners with 2 Na and 4 Ni. Through its 6 F, Ni shares edges with 6 Na, and corners with 4 Cu and 2 Ni (Ni–F–Ni 131°).", "The relaxed crystal is itself among the listed phases, one built by analogy with a form of Na₂NiAlF₇.", "Occupations of the d shells' natural orbitals, out of 1 for each spin, with U = 2.4 eV on Ni: Ni, majority 1.00 × 3, 0.97, 0.96 and minority 1.00 × 3, 0.12, 0.11.", "The band gap is indirect, from the zone-boundary point k = (0, 1, 0) to a point near k = (0.59, 0, 0). Both edges of the gap belong to the spin of the negative moments. The least direct gap within one spin lies at the zone-boundary point k = (0, 1, 0). Here k is in the reciprocal axes of the conventional cell.", "The crystal has moments on Cu, which has no U, and in our tests on such compounds the gap in r²SCAN+U was typically a third of HSE06's."]}, "run_times": {"relaxation_and_ground_state": ["The learned potential PET-OMat, first guess at the structure, which DFT may not use (22 atoms): 9 s on 4 vCPUs (Intel Xeon).", "r²SCAN+U single point, 6 runs (22 atoms): from 24 s (4×4×4 k-mesh, light settings) to 41 s (4×4×4 k-mesh, spin-polarised, light settings) on 4 vCPUs (Intel Xeon), summing to 3.4 min.", "r²SCAN+U single point, 12 runs (spin-polarised): from 11 s (22 atoms, 4×4×4 k-mesh, light settings) to 29 s (44 atoms, 32 k-points, light settings) on 16 vCPUs, summing to 3.6 min.", "r²SCAN+U search for the lowest filling of the orbitals (22 atoms, 2×2×2 k-mesh, spin-polarised, light settings): 38 s on 4 vCPUs (Intel Xeon).", "r²SCAN+U relaxation, 2 runs (22 atoms, 4×4×4 k-mesh, spin-polarised, 6 steps): 18 to 19 s each on 16 vCPUs (Intel Xeon).", "r²SCAN+U single point with band energies, 3 runs (22 atoms, 144 k-points, spin-polarised): from 12 s (bands at 19 k-points) to 42 s (bands at 96 k-points) on 16 vCPUs (Intel Xeon), summing to 75 s.", "Together these used 1.7 vCPU-hours."]}}